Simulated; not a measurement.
{"formula": "Co1.5Ru0.5MnSn", "space_group": "Fm-3m", "property": "random alloy", "of": {"alloy": "(Co1-xRux)2MnSn", "x": 0.25}, "method": {"name": "r²SCAN on a special quasirandom cell of 64 atoms, at 0 K and without the entropy of mixing", "program": "The DFT code, and icet 4.0 for the arrangement", "known_error": "We have no test on such alloys, and in our tests on eight alloys of two metals, the mixing energy missed the measured or fitted one by 17 meV per atom on average, and by 48 in Cu–Au."}, "notes": ["In our tests on small cells of metals, the k-points left errors of up to 4 meV per atom in the mixing energy. That couldn't be checked here, and the error may be larger.", "In our tests on metals, r²SCAN made strong magnets' moments 14% too large on average, and gave moments to many that have no magnetic order, which can also shift a mixing energy.", "Spin–orbit coupling is left out, though it is strong on Ru, and can change or remove the moments, and with them the order and any gap.", "The distances are means over each shared site's 8 nearest atoms.", "r²SCAN puts the magnetic metals Cr, Fe and Co too low in energy beside many of their compounds, so one that has been made can seem unstable, most of all where that element is among its competing phases. In our tests, the formation energies of CoSb, Co₂P, Zr₂Co, HfCo₂, FeGe, FeSi and Cr₃Si lay about 0.1 to 0.2 eV per atom above measured ones, but those of Pt's alloys with Cr or Fe (CrPt₃, FePt, FePt₃ and Fe₃Pt) lay about as far below. r²SCAN puts grey tin, the reference for Sn, about 0.1 eV per atom too far below white tin, the metal (against the real difference in Mehl et al., arXiv:2010.07168). So a metal's formation energy can be about 0.1 eV too high for each Sn atom, as our fit to measured intermetallics also finds, with a wide scatter. That changes its energy above the hull only where elemental Sn is a competing phase."], "values": {"mixing_energy_meV_per_atom": 21.4, "interaction_parameter_eV_per_shared_site": 0.228, "formation_energy_eV_per_atom": -0.133, "net_spin_moment_μB_per_atom": 1.2, "mean_sizes_of_spin_moments_in_atomic_spheres_μB": {"Co": 1.15, "Ru": 0.26, "Mn": 3.45}, "density_g_per_cm3": 9.45, "volume_Å3_per_atom": 13.74, "volume_above_vegards_law_percent": 1.0, "mean_nearest_neighbour_distances_Å": {"Co–Mn": 2.6, "Co–Sn": 2.6, "Ru–Mn": 2.65, "Ru–Sn": 2.66}}, "structure": {"cell": {"a": 6.035}, "sites": [[{"Co": 0.75, "Ru": 0.25}, "8c", 0.25, 0.25, 0.25], ["Mn", "4a", 0, 0, 0], ["Sn", "4b", 0.5, 0.5, 0.5]], "relaxed_in": "r²SCAN", "starting_structure": "one between the relaxed Co2MnSn and Ru2MnSn, both begun in the structure of Co2MnSn, which is a measured one from the Crystallography Open Database"}, "ground_state": {"method": "r²SCAN", "program": "dft", "energy_above_hull_meV_per_atom": 34}, "notes_on_the_results": {"notes": ["Among measured and predicted phases the hull is of MnCo2 (Cmmm), Ru3Sn7 (Im-3m), Mn2Co (I4/mmm) and Ru2MnSn (Fm-3m), and lies 13 meV per atom below the end members in this structure, from which the mixing energy is taken.", "The cell's spins were started in the ferromagnetic order that was found for Co2MnSn. Another cell, which was started in Ru2MnSn's order, gave a mixing energy of 72.4 meV per atom, at x = 0.25. No other start was tried, so a lower state may exist, and a real alloy's spins may be disordered. The mixing energy is taken from each end member's own lowest state, which for Ru2MnSn is antiferromagnetic.", "Of its spins, 6 of the 6 on Ru ended against the net moment, and none had turned over.", "The structure is the supercell's average, in Co2MnSn's symmetry, and the atoms lie up to 0.11 Å from its sites. A learned potential took the relaxation's first steps, and DFT finished it.", "The formation energy is relative to ferromagnetic fcc Co (lower in r²SCAN than its usual form), hcp Ru, antiferromagnetic δ-Mn (lower in r²SCAN than its usual form) and grey Sn."]}, "run_times": {"this_property": ["r²SCAN single point, 10 runs (spin-polarised): from 4 s (4 atoms, 6×6×6 k-mesh) to 51 s (8 atoms, 864 k-points) on 4 vCPUs, summing to 3.0 min.", "r²SCAN relaxation, 4 runs (spin-polarised): from 6 s (4 atoms, 9×9×9 k-mesh, 4 steps) to 2.0 min (8 atoms, 392 k-points, 9 steps) on 4 vCPUs, summing to 2.9 min.", "r²SCAN relaxation (16 atoms, 200 k-points, spin-polarised, 5 steps): 18 s on 16 vCPUs (AMD EPYC).", "r²SCAN single point, 2 runs (spin-polarised, light settings): 29 s (4 atoms, 1,024 k-points) and 2.6 min (8 atoms, 512 k-points) on 4 vCPUs (Intel Xeon).", "r²SCAN single point with band energies (4 atoms, 16×16×16 k-mesh, bands at 145 k-points, spin-polarised): 16 s on 4 vCPUs (Intel Xeon 6975P-C).", "r²SCAN single point with density of states (4 atoms, 14×14×14 k-mesh, spin-polarised): 5 s on 16 vCPUs (AMD EPYC).", "r²SCAN+SOC single point with density of states (4 atoms, 14×14×14 k-mesh): 2.7 min on 4 vCPUs (AMD EPYC 9R45).", "The learned potential PET-OMat, first guess at the structure, which DFT may not use (4 atoms): 6 s on 4 vCPUs (Intel Xeon).", "r²SCAN single point, 6 runs (spin-polarised): from 3 s (4 atoms, 9×9×9 k-mesh, light settings) to 20 s (8 atoms, 512 k-points, light settings) on 4 vCPUs, summing to 56 s.", "r²SCAN single point, 6 runs (spin-polarised): from 8 s (8 atoms, 864 k-points) to 11 min (64 atoms, 120 k-points) on 16 vCPUs (AMD EPYC), summing to 21 min.", "r²SCAN relaxation (4 atoms, 9×9×9 k-mesh, spin-polarised, 4 steps): 9 s on 4 vCPUs (Intel Xeon).", "r²SCAN relaxation, 4 runs (spin-polarised): from 8 s (4 atoms, 15×15×15 k-mesh, 4 steps) to 12 min (64 atoms, 48 k-points, 5 steps) on 16 vCPUs (AMD EPYC), summing to 19 min.", "r²SCAN single point with band energies (8 atoms, 864 k-points, bands at 180 k-points, spin-polarised): 14 s on 16 vCPUs (AMD EPYC).", "The learned potential PET-OMat, relaxations of the shaken end members, with the choice of their supercell, 2 runs (64 atoms): 17 to 18 s each on 4 vCPUs (Intel Xeon).", "icet and the learned potential PET-OMat, search for a special quasirandom structure, and its relaxation to start DFT from, 2 runs (64 atoms): 19 s each on 4 vCPUs (Intel Xeon).", "Together these used 12 vCPU-hours.", "Of these, the runs added for a random alloy's supercell (methods run: r²SCAN, a learned potential) used 12 vCPU-hours.", "A calculation may also rest on runs that weren't added for it.", "Its runs, timed or not, include those on its pure end members."]}}